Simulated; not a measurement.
{"formula": "MnInHfS3", "space_group": "Cmcm", "property": "altermagnetism and spin splitting", "method": {"name": "r²SCAN", "program": "dft", "known_error": "Its classing of a given order agreed with a second analysis for all 137 antiferromagnets in our tests, so it is as sure as the calculated order and structure."}, "notes": ["These values belong to the calculated collinear order, which may well not be the real one, and another order would have others.", "The values leave out spin–orbit coupling.", "The remaining notes are on the crystal's structure and ground state.", "Without a U, r²SCAN can turn an insulating sulfide or selenide with moments into a metal, as r²SCAN did GaV₄S₈ in our tests, though most such metals had no gap in HSE06 either.", "r²SCAN can give a metal moments that are too large, or that the real one lacks, and can choose the wrong order."], "caution": "The crystal's structure or ground state is in some doubt; see the notes after the results.", "values": {"is_altermagnet": false, "largest_spin_moment_within_a_sphere_μB": 3.77}, "structure": {"cell": {"a": 3.637, "b": 13.741, "c": 10.045}, "sites": [["Mn", "4c", 0, 0.4069, 0.25], ["In", "4c", 0, 0.7282, 0.25], ["Hf", "4a", 0, 0, 0], ["S", "4c", 0, 0.0295, 0.25], ["S", "8f", 0, 0.37, 0.0189]], "relaxed_in": "r²SCAN", "starting_structure": "a calculated one from the Open Quantum Materials Database"}, "ground_state": {"method": "r²SCAN", "program": "dft", "energy_above_hull_meV_per_atom": 121, "magnetic_order": "antiferromagnetic"}, "notes_on_the_results": {"notes": ["In the calculated order, spins are parallel out to 6.71 Å, and opposed in all of the Mn–Mn pairs at 6.86 Å and in all at 7.11 Å. The real crystal's pattern can be another.", "It isn't an altermagnet, since a translation takes one spin's atoms to the other's, which makes the two spins' bands the same at every k-point. None of the orders that were searched is one.", "The remaining notes are on the crystal's structure and ground state.", "The crystal's relaxation moved far from the starting structure."]}}